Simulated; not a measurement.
{"formula": "NaPO3", "space_group": "P-1", "property": "point defect", "of": {"defect": "Ca on Na's site", "site": ["Na", "2i", 0.4215, 0.7434, 0.7017]}, "method": {"name": "r²SCAN supercell at one k-point, searched from several starting structures in PBEsol, corrected for its size, and set against HSE06's band edges", "program": "VASP 6.6.1, with our DFT code for the band edges and the permittivity, and pydefect 0.10.1 for the correction"}, "notes": ["This Ca has its usual valence at a charge of +1, so at −1 the last electrons may be trapped on the host's atoms beside it. Only the nearest neighbours are listed, so longer bonds may be left out. HSE06 often makes so wide a gap too narrow, by a few tenths of an eV or, in the widest, by over 2 eV, so levels may lie further from one edge or both than is given, and one just inside the true gap may be missed. The edges' error also passes into the formation energies of charged states, and of those with a shallow or localised carrier.", "The remaining notes are on the crystal's structure and ground state.", "The gap in r²SCAN is typically 20 to 30% too narrow, by our tests."], "caution": "Some of these results are doubtful; see the notes after them.", "structure": {"cell": {"a": 7.017, "b": 7.066, "c": 7.832, "alpha": 93.61, "beta": 103.12, "gamma": 90.01}, "sites": [["Na", "2i", 0.0551, 0.2516, 0.2799], ["Na", "2i", 0.256, 0.4769, 0.0148], ["Na", "2i", 0.4215, 0.7434, 0.7017], ["P", "2i", 0.0405, 0.7369, 0.3187], ["P", "2i", 0.2806, 0.9461, 0.1162], ["P", "2i", 0.3792, 0.2644, 0.6784], ["O", "2i", 0.0431, 0.5623, 0.2016], ["O", "2i", 0.1271, 0.7334, 0.5099], ["O", "2i", 0.132, 0.9133, 0.2424], ["O", "2i", 0.1772, 0.1839, 0.7105], ["O", "2i", 0.2424, 0.8062, 0.962], ["O", "2i", 0.2755, 0.1541, 0.0956], ["O", "2i", 0.3658, 0.2694, 0.4873], ["O", "2i", 0.4415, 0.4381, 0.7968], ["O", "2i", 0.4893, 0.9124, 0.247]], "relaxed_in": "r²SCAN", "starting_structure": "a calculated one from the Materials Project"}, "values": {"host_band_gap_eV": 7.2, "stable_charges": [1, -1], "further_charges_may_be_stable": true, "transition_levels": [{"charges": "+1/-1", "above_valence_band_eV": 4.85, "below_conduction_band_eV": 2.35}], "formation_energy_with_fermi_level_at_valence_band_top_eV": {"+1": -3.18, "-1": 6.52}, "formation_energy_with_fermi_level_in_mid_gap_eV": 0.42, "growth_for_these_energies": {"favours_the_defect": "most", "chemical_potentials_from_elements_at_0_K_eV": {"Ca": -4.89, "Na": -2.07}, "in_equilibrium_with": ["elemental P", "solid Na₅P₃O₁₀ from the Materials Project", "solid Ca₂P₂O₇"]}}, "ground_state": {"method": "r²SCAN", "program": "our DFT code", "energy_above_hull_meV_per_atom": 0, "magnetic_order": "none"}, "notes_on_the_results": {"notes": ["Charges from +1 to −1 were calculated, in a supercell of 90 atoms whose images lie 10.0 Å apart. There, at one mean-value k-point, away from Γ, VASP relaxed 13 defect structures with PBEsol, and then, with r²SCAN, the best at each charge that the defect held. A relaxation stops, often at its first step in the second functional, once it is predicted to gain under 4 meV more in the first or 8 meV in the second, and that gain is counted. One that runs out of steps may have up to 50 meV left. The size correction (after Kumagai and Oba) uses a static permittivity of 4.6 to 5.8 by axis. Of three sites it is on the one that is lowest at a charge of +1, by 0.02 and 0.10 eV in PBEsol. Its other charges were started only there, and on another site its levels may differ.", "Aligned by the mean electrostatic potential, HSE06's valence-band top lies 0.85 eV below r²SCAN's, and its conduction-band bottom 0.33 eV above r²SCAN's, whose gap is 6.02 eV with the supercell's settings. Unless it is said below, a deep level stays put while those edges move, so its depth changes by that edge's shift.", "The level (+1/−1) takes more than one electron at once, but there the charge 0 lies 0.03 eV higher with its electron self-trapped (and its self-interaction taken out), so near that a negative U isn't shown.", "At a charge of +1, it has 6 O at 2.26 to 2.48 Å, where Na had 6 O at 2.26 to 2.64 Å. At a charge of −1, it has 6 O at 2.19 to 2.54 Å, where Na had 6 O at 2.26 to 2.64 Å, and 2 P atoms have moved 0.9 Å off their sites.", "The following capture's numbers are only for information, and aren't settled, since one of its two states is never stable. At a charge of 0 the defect can capture a hole from the valence-band top, which frees 4.88 eV. The atoms then move, by 4.5 amu^½ Å in mass-weighted distance, and give 3.65 eV to phonons, so the emission peaks at 1.23 eV. Of that relaxation, 0.40 eV is the correction for the cell's size, mostly for the ions' polarisation beyond it. The motion and its forces are only those within the cell. By the forces that set off that motion, the phonons' mean energy is 52 meV, and so the Huang–Rhys factor is 71. That makes the band 1.02 eV wide at half its height in the cold, and 1.17 eV at 300 K. The two states' parabolas cross 0.10 eV up, which is the classical barrier to capture without light. Any error in HSE06's gap passes into these energies. This capture is at the level (+1/0), 4.88 eV above the valence-band top and 2.32 eV below the conduction-band bottom. That isn't among the levels above, since the state at a charge of 0 misses being stable by 0.03 eV where it comes nearest. In that state the electron traps itself. 32% of its orbital is on one P, with 57% in all on three O nearby. The P's 4 bonds to O, of 1.48 to 1.62 Å, lengthen by between 0.04 and 0.56 Å. The P moves 0.28 Å relative to those neighbours.", "At a charge of −1 the extra electrons spread widely from each of the search's usual starting structures that settled in PBEsol, whose conduction band lies too low. So four distorted starting structures were relaxed again at a k-point where that band lies 0.70 eV higher. The lowest structure that kept those electrons localised was relaxed in r²SCAN at the usual k-point, and kept them there too.", "With the Fermi level at the valence-band top, the formation energy is 1.70 eV at a charge of 0. By these runs that charge is never stable.", "O₂ is taken as no richer than at 1000 K and 1 bar, and all else is at 0 K. With the Fermi level less than 3.18 eV above the valence-band top, or less than 0.68 eV below the conduction-band bottom, its energy is below zero, so it would form until it had pushed the Fermi level back."], "on_the_method": {"known_error": "Twenty donors' levels were 0.15 eV from measured ones on average, but the seven deeper than 0.1 eV were 0.4 off and the worst 1.4; formation energies were 0.5 eV off for Schottky and Frenkel pairs, nearly all in halides, and a like calculation of neutral oxygen vacancies was 0.8 eV off."}}, "run_times": {"this_property": ["Our DFT code, r²SCAN single point (30 atoms, 24 k-points): 26 s on 4 vCPUs (Intel Xeon Platinum 8259CL).", "Our DFT code, HSE06 single point with band energies (30 atoms, 18 k-points, bands at 1 k-point): 1.8 min on 16 vCPUs (AMD EPYC).", "Our DFT code, r²SCAN single point with band energies (30 atoms, 48 k-points, bands at 4 k-points): 10 s on 16 vCPUs (AMD EPYC).", "Our DFT code, r²SCAN DFPT Γ-point phonons, permittivity and Born charges with their ground state (30 atoms, 24 k-points, further k-points of its own for the field's response): 53 s on 16 vCPUs (AMD EPYC).", "pydefect, finite-size charge corrections, 20 runs: 2 to 5 s each on 4 vCPUs (AMD EPYC), summing to 60 s.", "Its runs, timed or not, include those on the perfect crystal, and any on an element, but not those behind its hull of competing phases."]}}